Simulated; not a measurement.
{"title": "Electromigration barriers: the Si vacancy on Ta2Si(211)", "crystal": {"formula": "Ta2Si", "structure": "CuAl2 type", "space group": "I4/mcm (140)", "r²SCAN conventional cell's edges in Å, and its angles": [6.166, 6.166, 5.051, 90.0, 90.0, 90.0]}, "face": "An ideal cut, bare and relaxed, with no search for a reconstruction or segregation. It has Si outermost. Of this plane's 5 ideal cuts it's the lowest in r²SCAN, at the exact composition. Of the 5 densest lattice planes that were compared, this has the lowest r²SCAN surface energy, as the mean of a cut's two sides. Those cuts are all between whole layers. A face with only part of its top layer wasn't among them, and can be lower.", "method": "Plane-wave PAW DFT, in a periodic slab of 72 atoms, 8.6 Å thick, with its lowest layers held, about 15 Å of vacuum and a dipole correction, at the perfect crystal's lattice at 0 K, with no spin–orbit coupling or zero-point energy. The learned potential PET-MAD proposed the starting structures, and gives none of the values. Structures and vibrations are r²SCAN's, without spin, with 0.25 eV of Gaussian smearing and k-points about 0.24 Å⁻¹ apart. Energies are single points on an interpolated mesh that is twice as fine, extrapolated from 0.15 eV of smearing to none, each with a search for lower electronic and magnetic states at 0.42 Å⁻¹. PBEsol and RPBE take those structures, scaled to their own volumes of the crystal. The smooth cutoff's middle is 360 eV in r²SCAN and 360 eV in the others.", "lab_check": "This method missed its lab check. The main method differed from 11 measured barriers of a metal's own adatom, on faces of Al, Cu, Ir, Rh and W, by 22% on average (9 too high), and gave no value for 1 more. Our limit for passing is 20%. Vacancies, formation energies and compounds' faces are unchecked.", "our_tests": "In r²SCAN, on pure metals, larger slabs moved 47 defects' easiest barriers on average by 5% of their mean size (0.29 eV at most, and 8 by over 10%), their formation energies by 10% (0.22 eV, and 22), and 39 activation energies by 4% (0.28 eV, and 7). Denser k-points moved barriers and activation energies by under 1% on average, and δD's prefactor by up to twofold. Compounds' faces weren't tested so. A search can miss a lower form or route. ", "about": "As this defect travels it carries 1 Si atom the other way. A migration barrier is the highest saddle of the lowest route found on which the defect advances without end, over the lowest form that has the same atoms, which needn't lie on that route. How much it carries depends on its number too, so the activation energy adds its formation energy, with atoms taken from or given to the bulk. That is an effective energy at 300 °C, with the chemical potentials that the bulk's single defects set at the exact composition. δD is its number per area in equilibrium, with its vibrations' entropy, times its diffusion coefficient and an atom's volume, on a terrace with no steps or thermal expansion. Neither δD nor the activation energy is given where it forms for under 0.15 eV in this slab, since a face with so cheap a defect wouldn't stay as it was cut. Rates are from classical harmonic transition-state theory, with the forms in equilibrium with each other, and are poor for barriers under about 0.15 eV. All methods use r²SCAN's vibrations of all the free atoms, in which any mode under 0.7 THz counts as that, but for a saddle's unstable one. Diffusion is that of a walk on the listed hops. A hop with no prefactor of its own takes that of r²SCAN's limiting one, and a form with no vibrations of its own takes the entropy of r²SCAN's lowest. The walk's count of parallel paths can be threefold off. The temperatures stand for a working chip, an accelerated test and the hottest step in making its wiring, at zero pressure. The current's force isn't calculated here. Lengths are in Å, volumes in Å³, charges in e and moments in μB. Bader charges are rough, and are left out where the program found their basins unstable. In r²SCAN the Si vacancy on (211) rests at 0 K as Ta vacancy and Ta on Si's site, which is 0.53 eV lower, and its barrier counts from there.", "search": {"about": "The potential tried hops of near atoms of either element into an empty site, and of two in a chain where one alone fell back. The defect had to stay within about 5 Å across, with at most three further misplaced atoms or empty sites, and no deeper than 1.6 Å. It sought no saddle over 7 eV. r²SCAN screened the likely hops by single points, and refined the lowest routes by climbing-image elastic bands.", "on the potential": {"forms": 43, "elastic bands": 277}, "in r²SCAN": {"single points": 20, "relaxations": 3, "elastic bands": 1}}, "supercell": [[8.8367, 7.8737, 0.0], [-6.2795, 7.8737, 0.0], [0.0, 0.0, 23.0]], "top layers of the clean face, in r²SCAN": {"Si": {"mean Bader charge": -1.05}, "Ta": {"mean Bader charge": 0.5}}, "forms, with energies over each method's lowest": [{"form": 1, "energy, eV": {"r²SCAN": 0.0, "PBEsol": 0.0, "RPBE": 0.0}, "in r²SCAN": {"parts": [{"part": "Ta vacancy", "site's depth under the top": 0.6, "neighbours": {"Ta": "1 at 2.19, 1 at 2.64, 1 at 2.85, 1 at 2.99, 1 at 3.12, 1 at 3.16, 1 at 3.37", "Si": "1 at 2.41"}, "neighbours in the perfect cell": {"Si": "1 at 2.53, 1 at 2.59", "Ta": "1 at 2.78, 1 at 2.87, 1 at 2.99, 2 at 3.06, 1 at 3.24"}, "neighbours' mean Bader charges": {"Ta": 0.49, "Si": -1.37}}, {"part": "Ta on Si's site", "site's depth under the top": 1.0, "neighbours": {"Ta": "1 at 2.57, 1 at 2.62, 1 at 2.88, 1 at 2.90, 1 at 3.08, 1 at 3.12", "Si": "1 at 2.61, 1 at 2.64"}, "Bader charge": 0.12}], "the parts' distances from each other, from an antisite's lattice site": [2.59], "structure": {"elements, in order": "Si9Ta21Si14Ta27", "positions": [[-0.633, 3.9188, 6.5], [0.633, 5.7386, 7.7102], [1.899, 7.5584, 8.9204], [-1.8738, 11.7925, 6.5], [5.6717, 5.7386, 7.7102], [6.9377, 7.5584, 8.9204], [3.1649, 11.7925, 6.5], [-4.4057, 5.7386, 7.7102], [-3.1397, 7.5584, 8.9204], [-4.425, 8.1702, 6.7092], [3.1524, 6.156, 7.0825], [1.8864, 3.5013, 7.1277], [-1.8544, 9.3607, 7.5009], [-0.6523, 3.9361, 9.1296], [1.8864, 1.9219, 9.5028], [-0.6204, 7.1409, 9.5481], [0.6137, 8.1702, 6.7092], [1.9116, 14.0297, 7.0825], [0.6456, 11.375, 7.1277], [3.1843, 9.3607, 7.5009], [4.3864, 3.9361, 9.1296], [0.6456, 9.7956, 9.5028], [4.4183, 7.1409, 9.5481], [5.6524, 8.1702, 6.7092], [-1.8863, 6.156, 7.0825], [5.6843, 11.375, 7.1277], [-0.6136, 1.487, 7.5009], [3.1456, 11.8098, 9.1296], [5.6843, 9.7956, 9.5028], [-5.6591, 7.1409, 9.5481], [-1.8756, 9.3685, 10.1257], [0.619, 3.3351, 11.3419], [1.9419, 5.1246, 12.5857], [0.6638, 0.9689, 15.087], [3.1618, 9.3601, 10.1399], [-0.6327, 11.2067, 11.3209], [0.6248, 13.0382, 12.4746], [1.9696, 14.8636, 14.0697], [-0.6079, 8.932, 15.017], [-0.6273, 1.5008, 10.1292], [4.4052, 11.2006, 11.3462], [-3.1553, 5.1659, 12.4983], [-1.8978, 6.9689, 13.9966], [4.4548, 8.8188, 15.0662], [1.9236, 5.1274, 9.9016], [1.8893, 7.5423, 11.6275], [-0.6301, 5.6305, 11.9125], [3.142, 2.8801, 11.9735], [0.6215, 0.853, 12.3765], [0.6744, 3.3166, 13.9461], [-3.2028, 9.1806, 14.1751], [0.5716, 6.5925, 14.2401], [3.1922, 6.6294, 14.3147], [0.6984, 12.9875, 9.8813], [6.913, 7.5958, 11.5919], [4.3908, 5.6282, 11.8727], [1.8628, 10.7542, 11.9848], [-0.5876, 8.7453, 12.347], [-0.71, 11.2916, 13.9017], [1.9089, 9.212, 14.2799], [5.7607, 6.6521, 14.2322], [1.9234, 12.242, 14.4848], [-3.1099, 5.1129, 9.8935], [-3.1602, 7.5881, 11.5828], [3.128, 13.5015, 11.9354], [-1.9091, 2.9086, 11.9588], [4.4119, 8.7217, 12.4058], [4.4429, 11.1914, 13.9575], [6.9505, 9.2927, 14.2663], [-4.3937, 6.5466, 14.2646], [-1.7791, 4.383, 14.4837]]}}}, {"form": 2, "energy, eV": {"r²SCAN": 0.53, "PBEsol": 0.45, "RPBE": 0.46}, "in r²SCAN": {"parts": [{"part": "Si vacancy", "site's depth under the top": 0.0}]}}], "hops, with energies likewise": [{"hop": 1, "from form": 2, "to form": 2, "moves": ["Si goes 5.04 Å, from Si's site to Si's site", "Ta swings aside and back"], "saddle, eV": {"r²SCAN": 2.63, "PBEsol": 2.64, "RPBE": 2.39}, "r²SCAN Vineyard prefactor from form 1, THz": 370.0}], "directions": {"along [-111]": {"the hops in one period of r²SCAN's route, each in some orientation and sense": [1], "limiting hop": {"r²SCAN": 1, "PBEsol": 1, "RPBE": 1}, "migration barrier, eV": {"r²SCAN": 2.63, "PBEsol": 2.64, "RPBE": 2.39, "spread": "0.25 eV, or 10% of their mean size"}, "form 1 isn't on this route, whose barrier from its own lowest form is, in eV": {"r²SCAN": 2.1, "PBEsol": 2.19, "RPBE": 1.93}, "activation energy, with its formation, eV": {"r²SCAN": 3.86, "PBEsol": 3.77, "RPBE": 3.57, "spread": "0.29 eV, or 8% of their mean size"}, "rates": {"r²SCAN unstable mode, i THz": 3.2, "r²SCAN Vineyard prefactor from form 1, in the fixed cell, THz": 370.0, "log10 of the passages over one such saddle each way, per second, over the number of defects in the lowest form": {"100 °C": {"r²SCAN": -21.0, "PBEsol": -21.1, "RPBE": -17.7, "spread": 3.4}, "300 °C": {"r²SCAN": -8.6, "PBEsol": -8.6, "RPBE": -6.5, "spread": 2.1}, "400 °C": {"r²SCAN": -5.2, "PBEsol": -5.2, "RPBE": -3.3, "spread": 1.9}}}, "log10 of the defect's own diffusion coefficient at 300 °C, in cm²/s": {"r²SCAN": -23.2, "PBEsol": -23.2, "RPBE": -21.0}, "log10 of δD, in cm³/s": {"100 °C": {"r²SCAN": -61.0, "PBEsol": -59.9, "RPBE": -57.1, "spread": 3.9}, "300 °C": {"r²SCAN": -42.8, "PBEsol": -42.1, "RPBE": -40.3, "spread": 2.5}, "400 °C": {"r²SCAN": -37.8, "PBEsol": -37.2, "RPBE": -35.6, "spread": 2.2}}, "limiting saddle, in r²SCAN": {"moving atoms": [{"element": "Si", "off the straight line": 2.05, "neighbours": {"Ta": "1 at 2.44, 1 at 2.50, 2 at 3.32"}, "Bader charge": -0.76}, {"element": "Ta", "off the straight line": 0.21, "neighbours": {"Si": "1 at 2.50, 1 at 2.59", "Ta": "1 at 2.69, 3 at 2.94, 1 at 3.06, 1 at 3.18"}, "Bader charge": 0.34}], "structure": {"elements, in order": "Si9Ta21Si14Ta27", "positions": [[-0.633, 3.9188, 6.5], [0.633, 5.7386, 7.7102], [1.899, 7.5584, 8.9204], [-1.8738, 11.7925, 6.5], [5.6717, 5.7386, 7.7102], [6.9377, 7.5584, 8.9204], [3.1649, 11.7925, 6.5], [-4.4057, 5.7386, 7.7102], [-3.1397, 7.5584, 8.9204], [-4.425, 8.1702, 6.7092], [3.1524, 6.156, 7.0825], [1.8864, 3.5013, 7.1277], [-1.8544, 9.3607, 7.5009], [-0.6523, 3.9361, 9.1296], [1.8864, 1.9219, 9.5028], [-0.6204, 7.1409, 9.5481], [0.6137, 8.1702, 6.7092], [1.9116, 14.0297, 7.0825], [0.6456, 11.375, 7.1277], [3.1843, 9.3607, 7.5009], [4.3864, 3.9361, 9.1296], [0.6456, 9.7956, 9.5028], [4.4183, 7.1409, 9.5481], [5.6524, 8.1702, 6.7092], [-1.8863, 6.156, 7.0825], [5.6843, 11.375, 7.1277], [-0.6136, 1.487, 7.5009], [3.1456, 11.8098, 9.1296], [5.6843, 9.7956, 9.5028], [-5.6591, 7.1409, 9.5481], [-1.8776, 9.3741, 10.1183], [0.6083, 3.3285, 11.363], [1.8503, 5.1493, 12.5318], [3.1201, 6.969, 14.022], [3.1741, 9.3598, 10.1506], [-0.6306, 11.2111, 11.3238], [0.653, 13.0384, 12.506], [1.9013, 14.7816, 13.9712], [-0.6162, 8.878, 15.0442], [-0.6253, 1.4838, 10.1564], [4.4098, 11.185, 11.3458], [-3.1565, 5.1623, 12.4545], [-1.9211, 7.101, 14.0141], [6.9271, 10.605, 16.0954], [1.9249, 5.1162, 9.9027], [1.8666, 7.5781, 11.5862], [-0.6602, 5.6644, 11.9098], [3.1257, 2.9092, 11.9561], [0.6166, 0.8463, 12.5083], [0.5822, 3.3024, 13.99], [-3.2029, 9.3523, 14.2076], [0.5583, 6.5512, 14.2688], [3.1368, 4.3906, 14.5732], [0.6904, 12.9926, 9.8885], [6.88, 7.5776, 11.5861], [4.3702, 5.6182, 11.945], [1.8642, 10.7822, 11.9797], [-0.6115, 8.7358, 12.3458], [-0.6235, 11.2184, 13.9276], [1.8285, 9.2562, 14.2143], [5.6207, 6.4759, 14.2424], [1.9931, 12.222, 14.5264], [-3.1166, 5.1156, 9.8754], [-3.1961, 7.618, 11.5778], [3.1643, 13.4803, 11.9068], [-1.9114, 2.9166, 11.956], [4.4035, 8.7238, 12.514], [4.4726, 11.2291, 13.9467], [6.8557, 9.134, 14.0767], [-4.415, 6.4832, 14.2032], [-1.8181, 4.6181, 14.545]]}}}, "across [-111]": "The search found no route that advances without end."}, "for reference, copper's vacancy on (111), calculated alike": {"migration barrier, eV": {"r²SCAN": 0.74, "PBEsol": 0.75, "RPBE": 0.63}, "activation energy, with its formation, eV": {"r²SCAN": 1.61, "PBEsol": 1.68, "RPBE": 1.35}}, "doubts": ["In r²SCAN the Ta vacancy on (211) forms for under 0.15 eV, so in equilibrium this face wouldn't stay as it was cut.", "Some of these results are doubtful; see the notes after them."], "notes_on_the_results": {"doubts": ["Some of its structures, but not all, have moments on the slab's held underside, and their magnetism lowers them by up to 0.01 eV in r²SCAN. So that much of its energies' differences may not be the defect's own.", "We chose this cut among ideal ones. ", "In r²SCAN the Si adatom on (211) forms for under 0.15 eV, so in equilibrium this face wouldn't stay as it was cut."]}, "run_times": ["r²SCAN relaxation of the crystal, and its stresses in each functional, in the DFT code (6 atoms): 77 s on 16 vCPUs (AMD EPYC).", "r²SCAN relaxation of the clean face in the DFT code (24 atoms): 41 s on 16 vCPUs (AMD EPYC).", "r²SCAN relaxation, 2 runs (71 to 72 atoms): 69 to 86 s each on 16 vCPUs (AMD EPYC, Intel Xeon 6975P-C).", "r²SCAN single point, with a search for lower electronic states, in the DFT code, 4 runs (71 to 72 atoms): 735 to 4,235 s each on 16 vCPUs (AMD EPYC, AMD EPYC 9755, Intel Xeon).", "PBEsol single point, with a search for lower electronic states, in the DFT code, 4 runs (71 to 72 atoms): 154 to 392 s each on 16 vCPUs (Intel Xeon, Intel Xeon 6975P-C).", "RPBE single point, with a search for lower electronic states, in the DFT code, 4 runs (71 to 72 atoms): 163 to 430 s each on 16 vCPUs (AMD EPYC, AMD EPYC 9755, Intel Xeon).", "r²SCAN vibrations in the DFT code (72 atoms): 3,113 s on 16 vCPUs (AMD EPYC).", "search for forms and paths on a learned potential (71 atoms): 1,136 s on 16 vCPUs (Intel Xeon).", "r²SCAN single points on proposed structures in the DFT code, 5 runs (71 atoms): 79 to 375 s each on 16 vCPUs (AMD EPYC, Intel Xeon).", "r²SCAN relaxation, 4 runs (71 atoms): 10 to 21 s each on one H100.", "r²SCAN climbing-image elastic band in the DFT code, 4 runs (71 atoms): 985 to 2,411 s each on 16 vCPUs (AMD EPYC, Intel Xeon).", "r²SCAN vibrations, for some of the atoms, in the DFT code, 6 runs (71 atoms): 115 to 137 s each on one H100.", "search for forms and paths on a learned potential (71 atoms): 1,906 s on 32 vCPUs (AMD EPYC).", "r²SCAN climbing-image elastic band in the DFT code, 2 runs (71 atoms): 25 to 42 s each on one H100."]}